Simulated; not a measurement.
{"series": "Knocking atoms off bare TiN(100), then modified (added O: 8 in the cell, or 11.2 per nm²), along the normal", "what_changes": "the kicked atoms", "about": "These values are gathered from the members' own records, and the series may have further members that aren't given here. A pair of members is compared in the methods that have both. The methods disagree on it if two put it in opposite orders, each by more than any stated margin, and it's otherwise too close to tell if one is within that margin. Signs are counted likewise. A percentage is null where the mean size is within the margin. Agreement between methods doesn't show that they're right.", "quantities": [{"quantity": "the least kick that takes it off, in eV", "methods_and_checks": ["Molecular dynamics in r²SCAN in VASP, on few k-points, with each threshold found to within 3%. Where surfaces are compared, each has one site, chosen for its few bonds to the host, and beside a foreign atom if any is. It needn't be the easiest site. A group's atoms all get the same velocity, and the threshold for a recoil of just one of them could be quite different. A sample was searched again in other functionals. Three thresholds in r²SCAN were checked against electron-beam damage. A threshold's largest part is the energy to free an atom, which was checked by 24 elements' cohesive energies, without zero-point or spin–orbit terms. In r²SCAN those are a mean of 0.36 eV (6%) off, and the differences between elements 0.51 eV (25%), of which 94% have the right sign. The three thresholds meet the marks that were set beforehand, and those differences miss theirs, of 20%. Neither check has a surface of this sort, so it's unchecked."], "members": [{"member": "O from atom 69, with 2 bonds to Ti", "r²SCAN": 9.78}, {"member": "Ti from atom 43, with 5 bonds to N and O", "r²SCAN": 22.5}]}, {"quantity": "the frozen removal energy, in eV", "methods_and_checks": ["In VASP, on few k-points. The energy to take the kicked atoms far away with every atom frozen, theirs and the slab's, as single points on the r²SCAN structure. The slab and the free atoms are each neutral, and each the lowest that a few starting spins led to. The other methods start from r²SCAN's electronic states, and only rVV10 has long-range dispersion. Nothing relaxes, so it's more than a desorption energy. It can't be measured."], "members": [{"member": "O from atom 69, with 2 bonds to Ti", "r²SCAN": 8.61, "r²SCAN+rVV10": 8.69, "PBEsol": 8.96, "RPBE": 8.03}, {"member": "Ti from atom 43, with 5 bonds to N and O", "r²SCAN": 18.56, "r²SCAN+rVV10": 18.81, "PBEsol": 19.29, "RPBE": 17.23}], "agreement": {"margin": 0.1, "all methods": {"on_each_member's_sign": {"agree": 2, "disagree": 0}, "on_each_pair's_order": {"agree": 1, "disagree": 0}}, "r²SCAN+rVV10 against r²SCAN": {"on_each_member's_sign": {"agree": 2, "disagree": 0}, "on_each_pair's_order": {"agree": 1, "disagree": 0}, "mean_difference": 0.165, "mean_absolute_difference_as_percent_of_the_mean_size": 1.2, "mean_absolute_difference_in_changes_between_members_as_percent_of_their_mean_size": 1.7}, "PBEsol against r²SCAN": {"on_each_member's_sign": {"agree": 2, "disagree": 0}, "on_each_pair's_order": {"agree": 1, "disagree": 0}, "mean_difference": 0.54, "mean_absolute_difference_as_percent_of_the_mean_size": 4.0, "mean_absolute_difference_in_changes_between_members_as_percent_of_their_mean_size": 3.8}, "RPBE against r²SCAN": {"on_each_member's_sign": {"agree": 2, "disagree": 0}, "on_each_pair's_order": {"agree": 1, "disagree": 0}, "mean_difference": -0.955, "mean_absolute_difference_as_percent_of_the_mean_size": 7.0, "mean_absolute_difference_in_changes_between_members_as_percent_of_their_mean_size": 7.5}}}]}